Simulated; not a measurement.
{"formula": "CaPdCd", "space_group": "Pnma", "property": "optical response and colour of a metal", "method": {"name": "r²SCAN", "program": "dft", "known_error": "In our tests on 21 metals, its reflectance near 633 nm missed the measured one by 4 percentage points in the median, but by 19 to 28 in copper, TiN and AuAl₂, and in an earlier test by 38 in VN."}, "notes": ["The spectrum is that of independent particles, without local fields or spin–orbit coupling. The free electrons' damping isn't calculated, but taken as 0.1 eV. The transitions between bands are smeared by 0.1 eV, and their lifetimes, which would smooth peaks and dips, are left out.", "A reflectance is a flat surface's at normal incidence, and the colour is that of its mirror reflection in daylight. They and ε are means over polarisations. The film is free-standing and has that mean ε, and the sunlight is AM1.5G. The sphere is far smaller than the wavelength, and a value for a range is a mean over photon energy.", "The lowest plasmon is taken as the first energy at which ε₁ rises through zero with an ε₂ under 2, or under 5 if that zero is sharp. The strongest peak of energy loss can lie far higher."], "structure": {"cell": {"a": 7.307, "b": 4.294, "c": 8.534}, "sites": [["Ca", "4c", 0.0336, 0.25, 0.1792], ["Pd", "4c", 0.2624, 0.25, 0.8716], ["Cd", "4c", 0.1426, 0.25, 0.5631]], "relaxed_in": "r²SCAN", "starting_structure": "a calculated one from the Materials Project"}, "values": {"unscreened_plasma_energy_of_free_electrons_eV": 4.75, "least_unscreened_plasma_energy_over_polarisations_eV": 4.53, "polarisation_of_plasmon_and_onset": "none, as they are those of the mean ε", "lowest_plasmon_eV": 7.73, "interband_onset_eV": null, "reflectance_percent": {"450 nm": 52, "550 nm": 64, "633 nm": 67, "650 nm": 67}, "permittivity_at_633_nm": {"ε1": -11, "ε2": 14}, "interband_ε2": {"0.5 eV": 70, "0.75 eV": 52, "1 eV": 28, "1.25 eV": 18, "1.5 eV": 17, "2 eV": 13, "3 eV": 7.1, "5 eV": 3.1}, "plasmonic_quality_−ε1/ε2_at_633_nm": 0.78, "colour_CIELAB": {"L*": 84, "a*": -1, "b*": 11, "C*": 11}, "sunlight_absorbed_by_an_opaque_piece_percent": 33, "daylight_through_a_10_nm_film_percent": 37, "width_of_hyperbolic_range_eV": 0.0, "absorption_of_a_small_sphere_in_water_um2_per_um3": {"400 to 700 nm": 28, "700 to 1350 nm": 5.6}, "mean_interband_ε2_from_800_to_2500_nm": 34}, "ground_state": {"method": "r²SCAN", "program": "dft", "energy_above_hull_meV_per_atom": 0, "magnetic_order": "none"}, "notes_on_the_results": {"notes": ["The free electrons' plasma energy is 4.75 eV (4.5 along a, 5.0 along b and 4.7 along c). The mean ε₁ first rises through zero at 7.19 eV, but with an ε₂ of 2.0 that is too damped to count as a plasmon. With such a loss a zero counts only if its width is under a fifth of its energy, and this one's width is more than that energy. The lowest zero that is sharp, or has little loss, is the plasmon at 7.73 eV. By axis, the lowest plasmons are: 7.68 eV (a zero at 6.65 eV is too damped) along a, none under 8 eV (a zero at 6.64 eV is too damped) along b and 7.80 eV along c.", "The mean ε₂ of the transitions between bands is already over 1 at 0.3 eV, the lowest energy that is looked at, so no onset is given. A clear window, in which it stays under 1 just above the plasmon, is looked for only where the plasmon lies under 5 eV.", "Between 0.5 and 5 eV, a small sphere of it in water absorbs with its most prominent peak at 4.91 eV, where its cross-section for each volume is 133 μm² per μm³ and ε is −2.1 + 2.8i for the polarisation that absorbs most. The sphere's plasmon needs ε₁ near −3.5 and a small ε₂.", "From 6.65 eV to 7.79 eV, ε₁ is negative for one polarisation and positive for another. But to count as hyperbolic it has to be larger in size than ε₂ in both, and no such range is 0.05 eV wide. Within that stretch it comes nearest at 7.12 eV, where ε is −0.24 + 2.1i along a, 0.31 + 2.1i along b and −0.28 + 1.8i along c."]}, "run_times": {"this_property": ["r²SCAN single point with independent-particle optics (12 atoms, 250 k-points, 116 empty bands): 84 min on 4 vCPUs (AMD EPYC)."]}}